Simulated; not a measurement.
{"stack_from_the_bottom_up": "VSi2(0001) | about 7.5 Cl atoms per nm² | VSi2(0001)", "subject": "The electrical resistance and the adhesion of a join that holds foreign atoms, such as an etch, a precursor or the air leaves, as at the floor of a via in a chip's wiring.", "series": ["Conductors on both sides of about 7.5 Cl atoms per nm² (what changes is the conductor)", "About 7.5 foreign atoms per nm² between two crystals of VSi2(0001) (what changes is their element)"], "method": {"structure": "Plane-wave PAW r²SCAN in our DFT code, at 0 K, with a smooth cutoff centred on 450 eV and no spin–orbit coupling. The slab has 125 atoms and 71 Å², with vacuum beyond it and a dipole correction. Its crystals share one plane lattice, at which each bulk was relaxed along the normal. Each lead's outer planes keep that bulk's spacing, and the upper ones move as one block. The rest was relaxed with 12 k-points in the plane and 0.2 eV of Gaussian smearing, with spin. The candidate forms were ranked without spin, and only the lowest few were tried with it.", "search": "The learned potentials PET-MAD-XS and PET-MAD proposed forms, in 720 relaxations and short anneals. Those varied each crystal's translation and twin, the foreign atoms' places, those of a compound's unlike atoms, and the number of each lead's atoms at its face (by whole formula units), which come from or go to its bulk. 4 of 4 independent searches ended within 0.01 J/m² of PET-MAD's lowest. r²SCAN relaxed 12 forms, and the lowest that kept both leads' crystals whole is given. The faces, their orientation and the repeat were chosen, and the foreign atoms were kept at the join and from forming a gas's molecules, so their loss wasn't tried.", "resistance": "Landauer transmission at zero bias between two semi-infinite perfect crystals, from plane-wave PAW DFT in our DFT code, in r²SCAN, PBEsol and LDA, all on one structure. The junction's potential comes from a slab of 341 atoms, with about 15 Å or more of each crystal, k-points that span 38 Å or more, a Gaussian smearing of 0.1 eV and no search for lower electronic states. Each crystal's potential comes from a bulk run of its own. The plane waves fade out smoothly around 390 eV in r²SCAN, 390 eV in PBEsol and 450 eV in LDA. The conductance per area, G, is averaged over the electrons' energies at 300 K, with the atoms at rest, and is summed over 74 inequivalent k-points in r²SCAN, on a fixed mesh of 12×12. With G₁ and G₂ the perfect crystals' ballistic conductances, the specific resistance is 1/G − (1/G₁ + 1/G₂)/2, a formula that takes the arriving electrons' directions to be randomised. G is both spins' sum, as if they mixed freely in the crystals. 1 fΩ m² is 10⁻¹⁵ Ω m².", "adhesion": "The work of separation is the least that was found for a cut at the join, with the foreign atoms free to take any place on either face, so a fast crack may need more. The leads' atoms only relax after each such move, though that can rebuild a face. None comes from or goes to the bulk on parting, so the faces keep any vacancies of the join. The potentials relaxed 690 partings, and r²SCAN their best 6. Those came from two independent searches, whose works agreed within 0.01 J/m². They tried other places for the foreign atoms only in cuts that ran among them or within about a plane of the nearest, though then from any depth, and only relaxed the other cuts. Each half keeps the stack's plane lattice, and was shaken and relaxed by r²SCAN, with no other search for reconstructions. The energies are single points with 28 k-points and 0.15 eV of smearing, extrapolated to none, each with a search for lower electronic states, which tries other magnetic orders in r²SCAN only. PBEsol and RPBE use r²SCAN's structures, scaled evenly to their own mean volume of the two leads."}, "checks_and_errors": {"resistance": "This method missed its lab check. On sharp joins of 27 pairs of elemental metals, the main method differed from the resistances measured in cold, mostly sputtered multilayers by a factor of 1.8 on average, with 16 too high, and several off by over threefold. A magnet counted by a quarter of the sum of its two spins' resistances. Without the 4 pairs that mix most in those samples the mean factor was 1.6. Where two pairs' measurements differ by over 75%, it ordered them rightly 83% of the time. Through a layer of h-BN it was many orders of magnitude under the one measurement, whose transferred sheet may not have been in clean contact. We found no usable measurement for a conducting liner, a residue or a compound's join. As a second code, SIESTA with TBtrans repeated 88 of our smaller junctions in PBEsol, on the same structures and by the same formula. Of those, 53 had a liner or residue, and 81 were drawn at random. It gave no result on 2 more. It hadn't finished 2 more. Our DFT code's whole resistance differed from SIESTA's by a median 1.9%, and by at most 17%.", "adhesion": "Works of adhesion missed our lab check, on 12 similar pairs, nearly all with Cu. Clean cells at 0 K differed from the measurements, most of which were made hot, by 99% of their size on average (10 too high).", "our_tests_of_these_stacks": "In 12 stacks, longer leads with refined k-points moved the resistance by under 4%, but by 9% through graphene. In eight, denser k-points moved the work by under 1%. The structure is far less sure. Nearly tied forms have differed twofold in resistance. In ten such joins a repeat of 1.6 to 2 times the area, with nearly the same amount, changed the resistance by a median 11% and by up to 33%. It changed the work by a median 11% and by up to 43%, except that the weakest join's doubled. Those changes include any misses of the searches. In 12 drawn at random, a search of twice the effort from another seed ended over 0.01 J/m² lower twice and higher twice, by up to 0.09 J/m² (about 4% of a typical work). ", "limits": "A join with foreign atoms is in the lowest form that was found with the conductors' faces free to rearrange, and not as a process would leave it. Leads of one conductor are aligned or twinned, so their clean join has no ordinary grain boundary and little or no resistance, whereas two conductors' has its own. The repeat is too small for wide islands. Semilocal functionals can make an oxide or a halide conduct too well."}, "layers_in_r²SCAN": {"lower VSi2": {"crystal": "C40", "surface_cells": 4, "principal_strains_in_the_plane_percent": [0.0, 0.0], "strain_along_the_normal_percent": 0.0}, "Cl": {"atoms": {"Cl": 5}, "atoms_per_nm2": 7.0, "range_of_their_heights_A": 0.57}, "upper VSi2": {"crystal": "C40", "surface_cells": 4, "principal_strains_in_the_plane_percent": [0.0, 0.0], "strain_along_the_normal_percent": 0.0, "least_angle_between_its_closest_rows_and_those_of_the_crystal_below_deg": 0}, "the_conductor's_atoms_at_the_join_beyond_two_perfect_faces": 0}, "resistance": {"by_method": {"r²SCAN": {"specific_resistance_fOhm_m2": 48.2, "conductance_per_fOhm_m2": 0.01972, "perfect_crystal's_ballistic_conductance_per_fOhm_m2": 0.397, "percent_of_channels_reflected": 95.0, "specific_resistance_by_spin_fOhm_m2": {"up": 143, "down": 71.1}, "largest_moment_inside_each_crystal_muB": [-0.17, -0.15], "change_in_the_resistance_on_every_other_k_point_percent": 0.9}, "PBEsol": {"specific_resistance_fOhm_m2": 9.9, "conductance_per_fOhm_m2": 0.08206, "perfect_crystal's_ballistic_conductance_per_fOhm_m2": 0.438, "percent_of_channels_reflected": 81.3, "specific_resistance_by_spin_fOhm_m2": {"up": 20.7, "down": 19.1}, "change_in_the_resistance_on_every_other_k_point_percent": -5.1}, "LDA": {"specific_resistance_fOhm_m2": 6.86, "conductance_per_fOhm_m2": 0.1095, "perfect_crystal's_ballistic_conductance_per_fOhm_m2": 0.439, "percent_of_channels_reflected": 75.1, "specific_resistance_by_spin_fOhm_m2": {"up": 13.4, "down": 13.5}, "change_in_the_resistance_on_every_other_k_point_percent": -5.6}}, "range_across_methods_as_percent_of_their_mean": 190.9, "what_it_adds_to_a_via_of_10_by_10_nm_in_r²SCAN_ohm": 482, "spin": "r²SCAN's resistance is with spin, and with moments of up to 1.5 μB at or near the join and 0.2 μB deep inside a lead. Without spin the same structure has 7.57 fΩ m² (84% less). PBEsol kept moments too, so the value without spin needn't be the truer one.", "r²SCAN_without_spin": {"specific_resistance_fOhm_m2": 7.57, "conductance_per_fOhm_m2": 0.09969, "perfect_crystal's_ballistic_conductance_per_fOhm_m2": 0.406, "percent_of_channels_reflected": 75.5, "program's_estimate_of_the_k_sum's_error_in_the_conductance_percent": 0.9}}, "adhesion": {"the weakest cut": {"work_of_separation_J_m2": {"r²SCAN": 0.48, "PBEsol": 0.46, "RPBE": 0.04}, "Cl_atoms_on_each_half": {"lower": 2, "upper": 3}, "outer_layers_of_each_relaxed_half_ending_at_its_face": {"lower": "8 Si + 4 V / 2 Cl", "upper": "8 Si + 4 V / 3 Cl"}, "work_functions_of_the_parted_faces_in_r²SCAN_eV": {"lower half": 5.52, "upper half": 5.89}}}, "other_low_forms": [{"r²SCAN_energy_over_the_given_form_J_m2": 0.0}, {"r²SCAN_energy_over_the_given_form_J_m2": 0.009}], "with_copper_for_comparison": {"Cu(111) | about 7.5 Cl atoms per nm² | Cu(111)": {"specific_resistance_fOhm_m2": {"r²SCAN": 3.69, "PBEsol": 2.92, "LAK": 4.34}, "work_of_separation_J_m2": {"r²SCAN": 0.26, "PBEsol": 0.26}}}, "bonds_and_charges_in_r²SCAN": {"Cl": {"its_atoms": {"Cl": {"atoms": 5, "mean_bader_charge_e": -0.71, "mean_hirshfeld_moment_muB": 0.0}}, "their_neighbours": {"Cl-Si": {"shortest_A": 2.19, "within_2.56_A": {"for_each_atom": 0.2, "mean_A": 2.19}}, "Cl-Cl": {"shortest_A": 2.95}, "Cl-V": {"shortest_A": 2.41, "within_2.96_A": {"for_each_atom": 1.8, "mean_A": 2.47}}}, "the_leads'_atoms_that_it_touches_beyond_that_range": {"Si": {"atoms": 1, "mean_bader_charge_e": 0.19, "mean_hirshfeld_moment_muB": 0.03}, "V": {"atoms": 8, "mean_bader_charge_e": 0.99, "mean_hirshfeld_moment_muB": -0.02}}}, "the leads' deeper relaxed planes": {"lower VSi2": {"Si": {"atoms": 16, "mean_bader_charge_e": -0.43, "mean_hirshfeld_moment_muB": 0.0}, "V": {"atoms": 8, "mean_bader_charge_e": 0.87, "mean_hirshfeld_moment_muB": 0.19}}, "upper VSi2": {"V": {"atoms": 8, "mean_bader_charge_e": 0.87, "mean_hirshfeld_moment_muB": -0.21}, "Si": {"atoms": 16, "mean_bader_charge_e": -0.43, "mean_hirshfeld_moment_muB": 0.0}}}, "net_bader_charge_e_per_nm2": {"Cl": -5.0}}, "notes": ["From the bottom up, the repeat's layers of atoms around the Cl are 8 Si + 4 V / 8 Si + 4 V / 1 Cl / 4 Cl / 8 Si + 4 V, with 2.1, 1.9, 0.5 and 2.5 Å between their mean heights. One plane there is crossed by no bond of under 2.86 Å between the leads' atoms.", "A small or negative work, as in RPBE, is unsure, since these methods have no long-range dispersion and only r²SCAN relaxed the gap.", "In PBEsol and LDA: some or all of the moments that the run started with faded.", "The largest moment between the leads is 1.5 μB in r²SCAN, 0.7 μB in PBEsol and 0.0 μB in LDA.", "r²SCAN found moments of up to 1.5 μB in the stack, 1.6 μB in the lower half and 1.5 μB in the upper half, counting the slab's far faces.", "PBEsol found moments of up to 1.1 μB in the stack, 1.1 μB in the lower half and 1.1 μB in the upper half, counting the slab's far faces.", "RPBE found moments of up to 1.3 μB in the stack, 1.3 μB in the lower half and 1.3 μB in the upper half, counting the slab's far faces."], "structure": {"about": "The relaxed slab. Its first 24 atoms and its next 24 are perfect crystal, which the lower and the upper lead continue.", "cell_A": [[9.0595, 0.0, 0.0], [-4.5298, 7.8458, 0.0], [0.0, 0.0, 37.0]], "atoms_A": [["Si", 0.027, 6.523, 8.609], ["Si", 2.292, 2.6, 8.609], ["Si", 4.557, 6.523, 8.609], ["Si", 6.822, 2.6, 8.609], ["Si", -0.027, 1.323, 8.609], ["Si", -2.292, 5.246, 8.609], ["Si", 4.503, 1.323, 8.609], ["Si", 2.238, 5.246, 8.609], ["V", 2.265, 0.0, 8.609], ["V", 0.0, 3.923, 8.609], ["V", 6.795, 0.0, 8.609], ["V", 4.53, 3.923, 8.609], ["Si", -3.397, 7.161, 6.5], ["Si", -1.132, 3.238, 6.5], ["Si", 1.132, 7.161, 6.5], ["Si", 3.397, 3.238, 6.5], ["Si", 3.397, 0.685, 6.5], ["Si", 1.132, 4.608, 6.5], ["Si", 7.927, 0.685, 6.5], ["Si", 5.662, 4.608, 6.5], ["V", -1.132, 5.884, 6.5], ["V", 1.132, 1.961, 6.5], ["V", 3.397, 5.884, 6.5], ["V", 5.662, 1.961, 6.5], ["V", 4.546, 4.188, 26.246], ["V", 6.811, 0.265, 26.246], ["V", 0.016, 4.188, 26.246], ["V", 2.281, 0.265, 26.246], ["Si", -2.222, 5.511, 26.246], ["Si", 0.043, 1.588, 26.246], ["Si", 2.308, 5.511, 26.246], ["Si", 4.573, 1.588, 26.246], ["Si", 6.784, 2.865, 26.246], ["Si", 4.519, 6.788, 26.246], ["Si", 2.254, 2.865, 26.246], ["Si", -0.011, 6.788, 26.246], ["V", -1.116, 2.226, 28.355], ["V", -3.381, 6.149, 28.355], ["V", 3.414, 2.226, 28.355], ["V", 1.149, 6.149, 28.355], ["Si", -1.116, 4.873, 28.355], ["Si", 1.149, 0.95, 28.355], ["Si", 3.414, 4.873, 28.355], ["Si", 5.678, 0.95, 28.355], ["Si", 5.678, 3.503, 28.355], ["Si", 3.414, 7.426, 28.355], ["Si", 1.149, 3.503, 28.355], ["Si", -1.116, 7.426, 28.355], ["Si", 0.002, 6.579, 14.89], ["Si", 2.371, 2.669, 14.891], ["Si", 4.505, 6.515, 14.959], ["Si", 6.727, 2.596, 14.924], ["Si", -0.05, 1.161, 14.974], ["Si", -2.266, 5.22, 14.935], ["Si", 4.575, 1.328, 14.933], ["Si", 2.298, 5.26, 14.947], ["V", -2.218, 7.823, 15.001], ["V", 0.0, 3.949, 15.119], ["V", 6.765, 0.001, 14.984], ["V", 4.538, 3.941, 14.993], ["Si", -3.391, 7.169, 12.858], ["Si", -1.12, 3.248, 12.884], ["Si", 1.143, 7.169, 12.82], ["Si", 3.424, 3.269, 12.817], ["Si", 3.397, 0.68, 12.857], ["Si", 1.118, 4.587, 12.88], ["Si", 7.897, 0.673, 12.815], ["Si", 5.661, 4.6, 12.844], ["V", -1.131, 5.884, 12.801], ["V", 1.121, 1.959, 12.891], ["V", 3.397, 5.893, 12.795], ["V", 5.663, 1.965, 12.77], ["Si", -2.299, 6.523, 10.72], ["Si", -0.024, 2.598, 10.737], ["Si", 2.235, 6.517, 10.71], ["Si", 4.489, 2.594, 10.704], ["Si", 2.282, 1.329, 10.738], ["Si", 0.037, 5.243, 10.724], ["Si", 6.831, 1.33, 10.704], ["Si", 4.564, 5.248, 10.714], ["V", -0.001, -0.005, 10.717], ["V", -2.261, 3.92, 10.725], ["V", 4.524, 0.004, 10.717], ["V", 2.262, 3.927, 10.723], ["V", 4.556, 4.18, 19.841], ["V", 6.797, 0.242, 19.831], ["V", 0.019, 4.231, 19.844], ["V", 2.285, 0.254, 19.835], ["Si", -2.278, 5.492, 19.936], ["Si", -0.015, 1.585, 19.897], ["Si", 2.305, 5.471, 19.942], ["Si", 4.525, 1.579, 19.911], ["Si", 6.857, 2.869, 19.887], ["Si", 4.569, 6.799, 19.905], ["Si", 2.293, 2.861, 19.894], ["Si", 0.003, 6.838, 19.967], ["V", -1.115, 2.224, 22.051], ["V", -3.384, 6.152, 22.061], ["V", 3.412, 2.228, 22.051], ["V", 1.151, 6.147, 22.055], ["Si", -1.104, 4.861, 22.006], ["Si", 1.153, 0.944, 21.998], ["Si", 3.436, 4.855, 22.014], ["Si", 5.688, 0.934, 21.999], ["Si", 5.679, 3.507, 21.993], ["Si", 3.404, 7.433, 21.995], ["Si", 1.141, 3.515, 21.995], ["Si", -1.14, 7.448, 22.024], ["V", -2.249, 4.187, 24.134], ["V", 0.016, 0.265, 24.133], ["V", 2.28, 4.187, 24.131], ["V", 4.547, 0.267, 24.135], ["Si", 4.512, 5.514, 24.141], ["Si", 6.778, 1.59, 24.135], ["Si", -0.017, 5.512, 24.137], ["Si", 2.246, 1.591, 24.136], ["Si", 0.05, 2.863, 24.134], ["Si", -2.217, 6.784, 24.143], ["Si", 4.582, 2.863, 24.134], ["Si", 2.317, 6.787, 24.136], ["Cl", 4.566, 4.064, 17.428], ["Cl", 0.164, 2.172, 16.905], ["Cl", 2.427, 0.018, 17.415], ["Cl", 6.701, 0.042, 17.431], ["Cl", 0.017, 5.06, 17.473]]}, "run_times": ["r²SCAN relaxation of a bulk crystal, in our DFT code (9 atoms): 10 s on 16 vCPUs (AMD EPYC).", "r²SCAN relaxation of the bulk crystals on their common plane lattice, in our DFT code (9 atoms): 28 s on 16 vCPUs (Intel Xeon).", "search for the stack's forms with the learned potentials PET-MAD-XS and PET-MAD, 4 runs (125 atoms): 991 to 1,857 s each on 16 vCPUs (AMD EPYC, Intel Xeon).", "r²SCAN relaxation of the stack, in our DFT code, 12 runs (122 to 131 atoms): 357 to 1,280 s each on 16 vCPUs (AMD EPYC, Intel Xeon).", "r²SCAN single point of a strained bulk crystal, in our DFT code (9 atoms): 114 s on 16 vCPUs (Intel Xeon).", "r²SCAN single point, in our DFT code, 6 runs (125 atoms): 79 to 120 s each on one H100.", "r²SCAN relaxation of the stack, in our DFT code, 3 runs (125 atoms): 37 to 50 s each on one H100.", "search for the weakest cut with the learned potentials PET-MAD-XS and PET-MAD, 2 runs (125 atoms): 199 to 297 s each on 16 vCPUs (AMD EPYC, Intel Xeon).", "r²SCAN relaxation of one of the parted halves, in our DFT code, 14 runs (61 to 64 atoms): 55 to 323 s each on 16 vCPUs (AMD EPYC 9755, AMD EPYC 9R45, Intel Xeon, Intel Xeon 6975P-C).", "r²SCAN single point, in our DFT code, 4 runs (62 to 63 atoms): 1,289 to 6,637 s each on 16 vCPUs (AMD EPYC 9755, Intel Xeon).", "PBEsol relaxation of a bulk crystal, in our DFT code (9 atoms): 39 s on 16 vCPUs (Intel Xeon).", "PBEsol single point, in our DFT code, 2 runs (62 to 63 atoms): 267 to 281 s each on 16 vCPUs (AMD EPYC 9755, Intel Xeon 6975P-C).", "RPBE relaxation of a bulk crystal, in our DFT code (9 atoms): 12 s on 16 vCPUs (AMD EPYC).", "RPBE single point, in our DFT code, 2 runs (62 to 63 atoms): 351 to 830 s each on 16 vCPUs (Intel Xeon).", "PBEsol single point, in our DFT code (125 atoms): 18 s on one H100.", "RPBE single point, in our DFT code (125 atoms): 26 s on one H100.", "r²SCAN transmission in our DFT code, 5 runs (341 atoms): 124 to 765 s each on one H100.", "PBEsol transmission in our DFT code (341 atoms): 363 s on one H100.", "LDA transmission in our DFT code (341 atoms): 484 s on one H100."]}